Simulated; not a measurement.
{"material": "amorphous Hf₇₄Mg₁₉Al₇ oxide", "nominal_atomic_percent": {"Al": 2.52, "Hf": 26.67, "Mg": 6.85, "O": 63.96}, "how_its_cells_were_made": "The learned potential PET-MAD-S 1.6 cooled 6 melts of about 100 atoms (starting temperature 4200 to 4500 K) at 92 to 98 K/ps, with its pressure corrected to DFT's, to 45% of their starting temperature, and then to 300 K in a few ps. VASP, in r²SCAN+rVV10 without spin, then relaxed each glass's atoms and volume at 0 K. Springs kept the hot anions from pairing. So fast a quench leaves more disorder than a real glass has, and the composition may really crystallise or unmix.", "cells": 6, "density": {"method": "The volume that VASP's r²SCAN+rVV10 gave after the learned potential's quench.", "known_error": "It was 4% from the measured density (root mean square) in 45 oxide glasses and dense films.", "g_per_cm3": 8.41}, "thermal_conductivity": {"method": "Calculated by the harmonic theory of Allen and Feldman, in r²SCAN+rVV10 without spin, by our plane-wave PAW DFT code. That relaxed each cell's atoms again at its volume, to 0.003 eV/Å, and found its force constants by perturbation theory, at 500 eV and Γ. They were interpolated to 4×4×4 wavevectors, with the long-ranged forces of the Born charges. A mode's diffusivity sums its couplings to the others by the heat flux, and we gave that sum's delta function a Gaussian's standard deviation of 1.2 meV, which is four spacings of the lower half of the modes. The modes have Bose–Einstein statistics, and the structure is frozen at every temperature. Anharmonicity, the long free paths of sound waves, any electrons' heat and a film's interfaces are left out.", "known_error": "It usually reads low, and it failed its check on films. For about 55 bulk oxide glasses at room temperature, it gave a median 0.8 of the measured value, and 0.65 to 1.1 for eight in ten. About a quarter of those were measured as diffusivities, which we multiplied by our own heat capacities. For 19 oxide and nitride films the median was 0.8 too, but that range was 0.5 to 1.6, and it predicted the changes between one laboratory's films no better than assuming none. In–Zn and In–Ga–Zn oxides read 0.45 to 0.75, and no oxide of Hf or Zr could be checked. Other temperatures are nearly unchecked, and the cold values can be much lower still, as Si₃N₄'s was at 100 K.", "numerical_tests": "In tests on three to fourteen oxide cells each, other k-points, a higher cutoff or HSE06 moved the value at 300 K by under 2%. Twice the atoms moved Al₂O₃'s by 2%, and SiO₂'s by −1 ± 8%. VASP's force constants, with our own sum, agreed within 3% in two cells.", "at_300_k_w_per_m_k": 0.852, "its_standard_error_over_the_cells": 0.01, "by_cell_at_300_k_w_per_m_k": {"1": 0.905, "2": 0.842, "3": 0.856, "4": 0.822, "5": 0.839, "6": 0.85}, "thermal_diffusivity_at_300_k_mm2_per_s": 0.327, "by_temperature_w_per_m_k": {"100 K": 0.398, "150 K": 0.564, "200 K": 0.692, "250 K": 0.785, "300 K": 0.852, "400 K": 0.936, "500 K": 0.982, "600 K": 1.01}}, "minimum_thermal_conductivity": {"method": "Cahill and Pohl's formula, for comparison, with the speeds of sound from Voigt's averages of VASP's r²SCAN+rVV10 elastic constants. For those a learned potential proposed how the ions follow a strain.", "known_error": "For about 75 oxides and nitrides, the value at 300 K was a median 1.0 times the measured one, and 0.7 to 1.6 for eight in ten. Such cells' Young's moduli average about a fifth under the measured ones, so the speeds are probably a tenth low.", "longitudinal_and_transverse_speeds_km_per_s": [5.05, 2.66], "at_300_k_w_per_m_k": 0.98, "at_high_temperature_w_per_m_k": 1.1}, "thermodynamics": {"method": "Our harmonic sums over the same r²SCAN+rVV10 modes of our DFT code, at constant volume.", "known_error": "They weren't checked against measurements. They leave out anharmonicity, expansion, the glass transition and the configurational entropy.", "heat_capacity_j_per_g_k": {"100 K": 0.124, "150 K": 0.189, "200 K": 0.241, "250 K": 0.281, "300 K": 0.31, "400 K": 0.347, "500 K": 0.368, "600 K": 0.38}, "vibrational_entropy_at_300_k_j_per_k_and_mole_of_atoms": 19.4, "zero_point_energy_mev_per_atom": 69.4}, "vibrations": {"method": "Our sums over the same harmonic r²SCAN+rVV10 modes and Allen–Feldman diffusivities of our DFT code, with the cells pooled. A participation ratio is 1 where all atoms share a mode's energy equally.", "known_error": "They weren't checked against measurements. In four cells of various glasses, VASP's wavenumbers agreed within about 5 cm⁻¹ (root mean square). So small a cell describes the lowest band poorly, and overstates a localised mode's participation ratio.", "columns": ["per cent of the modes", "their mean diffusivity in mm²/s", "per cent of the conductivity at 300 K", "their mean participation ratio at Γ", "per cent of the infrared intensity at Γ, by the Born charges of every cell"], "by_wavenumber_per_cm": {"0 to 50": [1.5, 0.867, 5.2, 0.17, 0.1], "50 to 100": [7.5, 0.463, 13.9, 0.21, 0.7], "100 to 150": [9.7, 0.371, 14.2, 0.24, 1.4], "150 to 200": [8.4, 0.32, 10.3, 0.31, 3.0], "200 to 250": [7.3, 0.262, 7.1, 0.35, 6.6], "250 to 300": [7.0, 0.285, 7.1, 0.35, 10.6], "300 to 350": [7.3, 0.308, 7.5, 0.36, 13.5], "350 to 400": [7.4, 0.313, 7.2, 0.36, 14.6], "400 to 450": [7.4, 0.32, 6.9, 0.37, 11.8], "450 to 500": [7.4, 0.3, 6.0, 0.34, 11.4], "500 to 550": [6.8, 0.278, 4.6, 0.32, 8.3], "550 to 600": [5.8, 0.276, 3.6, 0.29, 6.2], "600 to 650": [4.8, 0.24, 2.3, 0.26, 3.8], "650 to 700": [3.6, 0.256, 1.7, 0.27, 2.3], "700 to 750": [3.5, 0.234, 1.3, 0.24, 2.1], "750 to 800": [2.9, 0.172, 0.7, 0.16, 2.0], "800 to 850": [1.4, 0.098, 0.2, 0.07, 1.1], "850 to 900": [0.4, 0.044, 0.0, 0.04, 0.4], "900 to 950": [0.1, 0.007, 0.0, 0.02, 0.1]}}, "dielectric_response": {"method": "Perturbation theory in r²SCAN+rVV10 by our DFT code, on a shifted 2×2×2 mesh, with the ions' part from the harmonic modes at Γ. One soft mode can dominate that part in a cell, so these are medians over every cell.", "known_error": "These weren't themselves checked against measurements. In 356 oxide cells both constants were a median 2% above those of a method in VASP, whose static constant erred by about 25% against measured oxides. That one was 1.6 to 1.8 times too high for five of nine films with much La or Zr, and only 0.4 to 0.6 of the four highest measured constants, those of Nb₂O₅, SrTa₂O₆, LaLuO₃ and a bismuth borate.", "electronic_dielectric_constant": 4.09, "static_dielectric_constant": 18.0, "mean_born_charges_e": {"Al": 3.05, "Hf": 4.89, "Mg": 2.17, "O": -2.39}}, "run_times": ["r²SCAN+rVV10 relaxation, perturbation theory with a field and Allen–Feldman sums in our DFT code, 6 runs (97 to 100 atoms): 643 to 809 s each on 16 vCPUs (AMD EPYC)."]}